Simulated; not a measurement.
{"formula": "IrCuZn2", "space_group": "Cmmm", "property": "electric field gradients and quadrupole couplings", "method": {"name": "r²SCAN", "program": "dft", "known_error": "These runs use's own PAW data, which differ from the ground state's."}, "notes": ["The gradients are for atoms at rest. Vzz is the tensor's principal value of largest size. A coupling is the size of eQVzz/h, for the isotope's tabulated quadrupole moment Q (Stone, IAEA, INDC(NDS)-0833, 2021).", "Spin–orbit coupling is left out, which can move the gradients at and beside Ir. In our tests it moved some heavy elements' by next to nothing, and Bi's in Bi₂Se₃ by over half."], "caution": "Some of these results are doubtful; see the notes after them.", "structure": {"cell": {"a": 5.507, "b": 6.456, "c": 2.954}, "sites": [["Ir", "2a", 0, 0, 0], ["Cu", "2b", 0.5, 0, 0], ["Zn", "4f", 0.25, 0.25, 0.5]], "relaxed_in": "r²SCAN", "starting_structure": "a calculated one from the Alexandria database"}, "values": {"sites": {"Ir": {"Vzz_1e21_V_per_m2": 13.8, "asymmetry": 0.9, "Vzz_axis": "along b", "isotope": "191Ir", "quadrupole_coupling_size_MHz": 273, "highest_NQR_line_MHz": 154}, "Cu": {"Vzz_1e21_V_per_m2": -4.93, "asymmetry": 0.6, "isotope": "63Cu", "quadrupole_coupling_size_MHz": 26.2, "highest_NQR_line_MHz": 13.9}, "Zn": {"Vzz_1e21_V_per_m2": 6.77, "asymmetry": 0.81, "isotope": "67Zn", "quadrupole_coupling_size_MHz": 20.0, "highest_NQR_line_MHz": 5.45}}}, "ground_state": {"method": "r²SCAN", "program": "dft", "energy_above_hull_meV_per_atom": 0, "magnetic_order": "none"}, "notes_on_the_results": {"notes": ["By Löwdin's projections in the DFT code, Ir's d orbitals hold 8.55 electrons, and dxy + dx²−y² − (dxz + dyz)/2 − dz² is −0.07, with z along the axis of Vzz. These counts move charge from anions to cations, so they compare only between sites with like neighbours, and to about 0.03 electron. A positive imbalance makes Vzz more positive, but uneven p orbitals, which aren't counted, often outweigh it.", "The gradient at Ir is less sure than the known error says.", "At Cu and Zn, a coarser mesh of k-points may change the gradient by up to a quarter, or by 0.04 × 10²¹ V/m² where it is small.", "Where the asymmetry is near 1, Vzz's sign and axis say little."]}, "run_times": {"this_property": ["r²SCAN single point with electric field gradients (4 atoms, 19,604 k-points): 1.7 min on 4 vCPUs (Intel Xeon).", "r²SCAN single point with electric field gradients on a coarser k-mesh as a check (4 atoms, 7,650 k-points): 30 s on 4 vCPUs (Intel Xeon).", "r²SCAN single point (4 atoms, 4,096 k-points): 35 s on 4 vCPUs (AMD EPYC).", "Together these used 11 vCPU-minutes."]}}